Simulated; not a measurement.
{"formula": "MgSn4Te5", "space_group": "R-3m", "property": "phonon spectrum", "method": {"name": "harmonic phonons by finite displacements in r²SCAN+rVV10", "program": "The DFT code for the forces and phonopy 4.13 for the interpolation, with our own scripts for the force constants and sums", "known_error": "In our tests on crystals that r²SCAN makes metals without moments, the entropy at 298 K was typically 2% from the measured one and at worst 13% too low (13 crystals), the highest optical frequency at Γ, without any longitudinal shift, typically 4% and at worst 14% (14), and the zone's boundary wasn't tested."}, "notes": ["The force constants are from frozen waves at 4 distinct wavevectors, on a superlattice that is at least 8 Å across. The softest waves were calculated again with more k-points.", "The electrons are smeared by 0.15 eV, which weakens any anomaly that comes from the Fermi surface.", "On a superlattice under 10 Å across the displacements may be off by 5% or more, since it has few of the long waves on which they rest.", "The sums over the modes are given whether or not the crystal survives to each temperature, and leave out anharmonicity, thermal expansion and the electrons' part.", "The k-points can move a metal's low modes far: in our tests a denser mesh raised one by half in one metal, and made a large imaginary one real in another.", "An instability that the Fermi surface causes between the calculated wavevectors could be missed, as could a weak one to a uniform strain.", "The Debye temperature is that of a Debye spectrum with the same mean frequency, and can lie far from the usual one, which rests on the sound waves.", "The dispersion's lines are in the reciprocal axes of the conventional cell, and run from Γ up to the wave that doubles the primitive cell. A point with * is interpolated, which is least sure for the lowest branches, and can make a real mode imaginary. On a superlattice under 10 Å across, a low mode with * can be off by half or more, as one was in our test of HfVGe.", "Wavevectors q are in the reciprocal axes of the conventional cell.", "The values leave out spin–orbit coupling."], "caution": "Some of these results are doubtful; see the notes after them.", "values": {"has_imaginary_modes": false, "highest_frequency_cm-1": 222, "optical_frequencies_at_gamma_cm-1": [28, 28, 39, 39, 47, 52, 52, 58, 62, 62, 65, 72, 72, 79, 79, 101, 101, 102, 102, 102, 104, 133, 136, 140, 155, 155, 203], "frequencies_at_zone_boundary_cm-1": {"q = (0, 0, 3/2)": [18, 18, 26, 26, 29, 29, 29, 32, 55, 55, 57, 57, 72, 72, 82, 84, 87, 87, 96, 96, 104, 104, 111, 129, 132, 136, 139, 156, 156, 222], "q = (0, 1/2, 1)": [36, 36, 48, 50, 54, 57, 60, 61, 64, 70, 70, 73, 74, 75, 75, 82, 84, 93, 93, 96, 101, 102, 104, 108, 108, 120, 126, 145, 154, 194], "q = (1/2, 0, 1/2)": [37, 41, 44, 49, 56, 59, 60, 62, 64, 67, 68, 72, 75, 78, 81, 82, 85, 89, 93, 95, 99, 102, 103, 104, 111, 121, 127, 145, 154, 194]}, "dispersion_cm-1": {"(ζ, 0, 0)": {"ζ = 0": [0, 0, 0, 28, 28, 39, 39, 47, 52, 52, 58, 62, 62, 65, 72, 72, 79, 79, 101, 101, 102, 102, 102, 104, 133, 136, 140, 155, 155, 203], "ζ = 3/4*": [42, 48, 51, 52, 53, 56, 57, 60, 65, 68, 69, 71, 74, 76, 84, 86, 87, 90, 91, 94, 100, 102, 104, 106, 110, 116, 124, 153, 168, 188], "ζ = 3/2": [36, 36, 48, 50, 54, 57, 60, 61, 64, 70, 70, 73, 74, 75, 75, 82, 84, 93, 93, 96, 101, 102, 104, 108, 108, 120, 126, 145, 154, 194]}, "(ζ, ζ, 0)": {"ζ = 0": [0, 0, 0, 28, 28, 39, 39, 47, 52, 52, 58, 62, 62, 65, 72, 72, 79, 79, 101, 101, 102, 102, 102, 104, 133, 136, 140, 155, 155, 203], "ζ = 1/3*": [53, 53, 57, 58, 63, 64, 65, 67, 68, 71, 77, 77, 87, 89, 89, 91, 91, 93, 93, 93, 95, 97, 97, 98, 101, 103, 103, 142, 171, 171], "ζ = 1/2": [36, 36, 48, 50, 54, 57, 60, 61, 64, 70, 70, 73, 74, 75, 75, 82, 84, 93, 93, 96, 101, 102, 104, 108, 108, 120, 126, 145, 154, 194]}, "(0, 0, ζ)": {"ζ = 0": [0, 0, 0, 28, 28, 39, 39, 47, 52, 52, 58, 62, 62, 65, 72, 72, 79, 79, 101, 101, 102, 102, 102, 104, 133, 136, 140, 155, 155, 203], "ζ = 3/4*": [11, 11, 17, 26, 26, 36, 36, 43, 52, 52, 61, 61, 72, 72, 72, 83, 83, 90, 97, 98, 98, 103, 103, 110, 131, 137, 143, 155, 155, 213], "ζ = 3/2": [18, 18, 26, 26, 29, 29, 29, 32, 55, 55, 57, 57, 72, 72, 82, 84, 87, 87, 96, 96, 104, 104, 111, 129, 132, 136, 139, 156, 156, 222]}}, "density_of_states": {"bin_width_cm-1": 20, "percent_of_modes": [0, 2, 19, 25, 27, 14, 3, 5, 3, 2, 0, 0]}, "mean_frequency_cm-1": 88, "mean_frequency_by_element_cm-1": {"Mg": 157, "Sn": 74, "Te": 85}, "debye_temperature_of_the_mean_frequency_K": 168, "widest_gap_cm-1": 0, "zero_point_energy_meV_per_atom": 16.3, "vibrational_free_energy_meV_per_atom": {"50 K": 15, "100 K": 6, "200 K": -26, "298 K": -71, "600 K": -252, "1000 K": -553}, "vibrational_entropy_J_per_K_mol_atoms": {"50 K": 9.5, "100 K": 22.6, "200 K": 38.6, "298 K": 48.3, "600 K": 65.6, "1000 K": 78.3}, "isochoric_heat_capacity_J_per_K_mol_atoms": {"50 K": 15.3, "100 K": 21.6, "200 K": 24.0, "298 K": 24.5, "600 K": 24.8, "1000 K": 24.9}, "isochoric_specific_heat_at_298_K_J_per_g_K": 0.216, "mean_on_site_force_constant_N_per_m": {"Mg": 37, "Sn": 43, "Te": 57}, "rms_displacement_along_one_axis_at_298_K_Å": {"Mg": 0.131, "Sn": 0.123, "Te": 0.102}, "rms_displacement_along_one_axis_at_0_K_Å": {"Mg": 0.069, "Sn": 0.046, "Te": 0.041}, "rms_displacement_by_axis_at_298_K_Å": {"Mg": {"c": 0.136, "perpendicular to c": 0.129}, "Sn": {"c": 0.123, "perpendicular to c": 0.123}, "Te": {"c": 0.104, "perpendicular to c": 0.101}}}, "structure": {"cell": {"a": 4.434, "c": 54.104}, "sites": [["Mg", "3a", 0, 0, 0], ["Sn", "6c", 0, 0, 0.2007], ["Sn", "6c", 0, 0, 0.3981], ["Te", "3b", 0, 0, 0.5], ["Te", "6c", 0, 0, 0.0985], ["Te", "6c", 0, 0, 0.3037]], "relaxed_in": "r²SCAN+rVV10", "starting_structure": "a calculated one from the Alexandria database"}, "ground_state": {"method": "r²SCAN+rVV10", "program": "dft", "energy_above_hull_meV_per_atom": 26, "magnetic_order": "none"}, "notes_on_the_results": {"notes": ["The zone's boundary is listed only where a wave doubles the cell. The softest mode there has 81% of its kinetic energy on Sn and 19% on Te, and moves the atoms mostly perpendicular to c. Sn moves furthest.", "The spectrum has no gap wider than 6 cm⁻¹.", "It's calculated as a metal, without LO–TO splitting, so if the real crystal has a gap, the top of each band of modes may be too low.", "The remaining notes are on the crystal's structure and ground state.", "The ground state's bands, in r²SCAN+rVV10, touch or overlap only slightly, and that functional can close a real gap."]}, "run_times": {"this_property": ["r²SCAN+rVV10 single point (10 atoms, 200 k-points): 22 s on 4 vCPUs (AMD EPYC).", "r²SCAN+rVV10 single point, 45 runs: from 17 s (10 atoms, 200 k-points) to 99 s (20 atoms, 392 k-points) on 16 vCPUs, summing to 33 min.", "phonopy, phonon spectrum and thermal properties from given force constants (10 atoms): 1 s on 4 vCPUs (AMD EPYC).", "phonopy, phonon density of states from given force constants (10 atoms): 1 s on 4 vCPUs (AMD EPYC).", "phonopy, phonon dispersion from given force constants (10 atoms): 2 s on 4 vCPUs (AMD EPYC).", "Together these used 8.9 vCPU-hours."]}}